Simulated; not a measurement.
{"formula": "Co2AlO4", "space_group": "Imma", "property": "lattice thermal conductivity", "of": {"temperature_K": 300}, "method": {"name": "the phonons' Boltzmann equation with three-phonon, four-phonon and isotope scattering but none by spins, and wave-like tunnelling between branches, on forces from r²SCAN+U", "program": "The DFT code, phono3py 4.13 and FourPhonon 1.3, with our own scripts for the force constants", "known_error": "In our test of r²SCAN near 300 K on 44 crystals that are bonded in three dimensions, it lay typically 13% above single crystals' measured values and 50% above polycrystals', and one in ten was off by a factor of 2. None of those was a metal or a magnet, or held hydrogen."}, "notes": ["The conductivity is a mean over directions, for the perfect lattice as it is at 0 K, whether or not that survives to this temperature.", "The force constants were fitted to the forces in 50 randomly displaced supercells, with Born charges found by perturbation theory with PBEsol+U, on the crystal as relaxed in that, with a U of 3.32 eV on Co.", "The strongest bonds set the cubic forces' share, which says little of a loosely held atom.", "The carriers' medians are weighted by the heat that each mode carries, and that of the free path needn't be the product of the other two. These medians follow whichever modes still carry the heat, so more scattering can raise them.", "Branches are counted from the lowest at each wavevector.", "The phonons' mesh has 490 wavevectors, and a listed mode's share of the heat is that of all its equivalent wavevectors together. The modes nearest Γ also stand for the longer waves that the mesh misses, so their shares, and those of the lowest frequencies, depend on the mesh.", "Tunnelling between branches is in the conductivity, and is left out of the shares of the heat and of the medians.", "The grains' walls are taken to scatter every phonon. The values by axis within one grain include tunnelling.", "The crystal is taken as perfectly ordered, and any mixing of its elements on one kind of site, as in a solid solution, would usually lower the conductivity, and greatly if their masses differ widely.", "An element's sites are numbered in the order in which the structure lists them.", "The heat capacity and the diffusivity too are the vibrations' alone.", "Wavevectors q are in the reciprocal axes of the conventional cell.", "The remaining notes are on the crystal's structure and ground state.", "In our tests on oxides, the gap in r²SCAN with a U missed measured ones by 0.5 eV on average, and was about as often too wide as too narrow.", "r²SCAN+U can choose the wrong magnetic order, or give one to a crystal that really has none."], "caution": "Some of these results are doubtful; see the notes after them.", "structure": {"cell": {"a": 5.706, "b": 5.75, "c": 8.087}, "sites": [["Co", "4a", 0, 0, 0], ["Co", "4e", 0, 0.25, 0.6271], ["Al", "4c", 0.25, 0.25, 0.25], ["O", "8h", 0, 0.0308, 0.2379], ["O", "8i", 0.2238, 0.25, 0.0157]], "relaxed_in": "r²SCAN+U (U = 2.3 eV on Co)", "starting_structure": "a calculated one from the Materials Project"}, "values": {"conductivity_W_per_m_K": 43, "conductivity_by_axis_W_per_m_K": {"a": 42, "b": 44, "c": 42}, "isotopically_pure_conductivity_W_per_m_K": 43, "conductivity_in_100_nm_grains_W_per_m_K": 19, "conductivity_by_axis_within_one_100_nm_grain_W_per_m_K": {"a": 20, "b": 20, "c": 18}, "frequency_below_which_heat_is_carried_in_100_nm_grains_cm-1": {"50%": 141, "90%": 339}, "percent_of_heat_by_the_lowest_three_branches_in_100_nm_grains": 64, "lattice_thermal_diffusivity_mm2_per_s": 14, "isochoric_heat_capacity_MJ_per_m3_K": 3.0, "heat_carriers": {"median_free_path_nm": 130, "median_speed_km_per_s": 4.3, "median_lifetime_ps": 28, "percent_of_heat_capacity_that_carries_half_the_heat": 1.3}, "frequency_below_which_heat_is_carried_cm-1": {"50%": 107, "90%": 277}, "percent_of_heat_by_frequency_cm-1": {"0 to 50": 15, "50 to 100": 34, "100 to 150": 28, "150 to 200": 7, "200 to 250": 3, "250 to 300": 6, "300 to 350": 3, "over 350": 4}, "percent_of_heat_by_branch": {"1": 24, "2": 35, "3": 23, "4": 1, "5": 1, "6": 1, "7 to 42": 16}, "modes_that_carry_the_most_heat": [{"branch": 3, "at": "q = (0, 1/7, 0)", "equivalent_wavevectors": 2, "frequency_cm-1": 68, "speed_km_per_s": 8.0, "lifetime_ps": 73, "percent_of_heat": 2.6}, {"branch": 3, "at": "q = (1/7, 1/7, 1/5)", "equivalent_wavevectors": 8, "frequency_cm-1": 113, "speed_km_per_s": 7.3, "lifetime_ps": 28, "percent_of_heat": 2.5}, {"branch": 3, "at": "q = (1/7, 0, 1/5)", "equivalent_wavevectors": 4, "frequency_cm-1": 97, "speed_km_per_s": 7.9, "lifetime_ps": 40, "percent_of_heat": 2.4}, {"branch": 2, "at": "q = (1/7, 0, 0)", "equivalent_wavevectors": 2, "frequency_cm-1": 40, "speed_km_per_s": 4.8, "lifetime_ps": 170, "percent_of_heat": 2.2}, {"branch": 2, "at": "q = (0, 1/7, 0)", "equivalent_wavevectors": 2, "frequency_cm-1": 40, "speed_km_per_s": 4.8, "lifetime_ps": 170, "percent_of_heat": 2.2}, {"branch": 1, "at": "q = (0, 0, 1/5)", "equivalent_wavevectors": 2, "frequency_cm-1": 39, "speed_km_per_s": 4.7, "lifetime_ps": 180, "percent_of_heat": 2.2}, {"branch": 3, "at": "q = (0, 1/7, 1/5)", "equivalent_wavevectors": 4, "frequency_cm-1": 97, "speed_km_per_s": 8.0, "lifetime_ps": 35, "percent_of_heat": 2.1}, {"branch": 2, "at": "q = (0, 0, 1/5)", "equivalent_wavevectors": 2, "frequency_cm-1": 41, "speed_km_per_s": 4.9, "lifetime_ps": 160, "percent_of_heat": 2.1}], "heat_capacity_weighted_anharmonic_linewidth_percent_of_frequency": 0.52, "cubic_forces_at_classical_thermal_displacements_percent_of_harmonic": 14, "four_phonon_percent_of_heat_carrying_phonons_scattering": 2, "tunnelling_percent_of_conductivity": 1}, "ground_state": {"method": "r²SCAN+U", "program": "dft", "energy_above_hull_meV_per_atom": 0, "magnetic_order": "antiferromagnetic"}, "notes_on_the_results": {"notes": ["Those differ slightly, which adds to the error of any difference between the runs, and can by itself fail a check.", "The forces are those of the antiferromagnetic state that was calculated, at 0 K. Its spins or orbitals then have less symmetry than the crystal, so the fit averages the force constants over their domains, and misses the harmonic forces by 1.0%. Heat that the spins carry is left out, and so is their scattering of phonons. That scattering would lower the lattice's part, above all where the spins are disordered. In our test at 300 K, MnF₂, MnO and MnTe, and NiO and Fe₂O₃ with a U, came out at 0.7 to 1.4 times their measured conductivities, but Cr₂O₃ at 3.4 times.", "The conductivity would be 3% higher without four-phonon scattering, and 1% lower in the relaxation-time approximation.", "Our own correction for the longest sound waves, which phono3py's mesh samples poorly, gives 14% of the conductivity.", "By the fitted force constants, the lowest optical mode at Γ is 201 cm⁻¹, moving the atoms mostly along a, with 92% of its kinetic energy on Co (92% on Co2); and the lowest mode of the waves that double the cell, at q = (1/2, 0, 1/2), is 112 cm⁻¹, moving the atoms mostly along b, with 62% of its kinetic energy on Co (34% on Co1 and 27% on Co2) and 28% on O (16% on O2 and 12% on O1). A mode can be low because its atoms are heavy, so these shares needn't show which atom is held most loosely.", "A separate calculation of its harmonic spectrum, by frozen waves, found no imaginary mode at its own wavevectors."]}, "run_times": {"this_property": ["Drawing of randomly displaced supercells: 3 s on 4 vCPUs (AMD EPYC).", "r²SCAN+U single point, 52 runs (spin-polarised): from 88 s (84 atoms, 6 k-points) to 12 min (140 atoms, 6 k-points) on 16 vCPUs (AMD EPYC), summing to 3.4 h.", "r²SCAN+U single point, with its SCF unconverged (112 atoms, 2×2×2 k-mesh, spin-polarised): 22 min on 16 vCPUs (AMD EPYC).", "r²SCAN+U single point (112 atoms, 2×2×2 k-mesh, spin-polarised): 20 min on 32 vCPUs (AMD EPYC).", "r²SCAN+U single point (112 atoms, 6 k-points, spin-polarised): 16 min on 16 vCPUs (AMD EPYC).", "PBEsol+U single point, 2 runs (28 atoms, 32 k-points, spin-polarised): 22 to 27 s each on 4 vCPUs (AMD EPYC).", "PBEsol+U single point (28 atoms, 160 k-points, spin-polarised): 24 s on 16 vCPUs (AMD EPYC).", "PBEsol+U search for the lowest filling of the orbitals (28 atoms, 15 k-points, spin-polarised, light settings): 3.5 min on 4 vCPUs (AMD EPYC).", "PBEsol+U relaxation (28 atoms, 32 k-points, spin-polarised, 6 steps): 13 s on 16 vCPUs (AMD EPYC).", "PBEsol+U single point with band energies, 2 runs (28 atoms, 160 k-points, spin-polarised): 19 s (bands at 15 k-points) and 31 s (bands at 91 k-points) on 16 vCPUs (AMD EPYC).", "PBEsol+U DFPT permittivity and Born charges with their ground state (28 atoms, 64 k-points, further k-points of its own for the field's response, spin-polarised): 84 s on 16 vCPUs (AMD EPYC).", "phono3py and FourPhonon, phonon Boltzmann transport with three-phonon scattering and randomly sampled four-phonon processes, after a fit of force constants to given forces (14 atoms, 490 three-phonon q-points): 4.8 min on 16 vCPUs (AMD EPYC).", "Together these used 78 vCPU-hours."]}}